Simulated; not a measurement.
{"formula": "CaMg4Sn5", "space_group": "P4/mmm", "property": "electric field gradients and quadrupole couplings", "method": {"name": "r²SCAN", "program": "dft", "known_error": "In our tests on 74 crystals, 83 quadrupole couplings of various elements lay typically 10% from the measured ones, and within 25% four times in five, though small ones can be far off."}, "notes": ["The gradients are for atoms at rest. Vzz is the tensor's principal value of largest size. A coupling is the size of eQVzz/h, for the isotope's tabulated quadrupole moment Q (Stone, IAEA, INDC(NDS)-0833, 2021). A site's number counts its element's sites in the structure's order.", "Spin–orbit coupling is left out, which can move the gradients at and beside Sn. In our tests it moved some heavy elements' by next to nothing, and Bi's in Bi₂Se₃ by over half.", "The remaining notes are on the crystal's structure and ground state.", "r²SCAN puts grey tin, the reference for Sn, about 0.1 eV per atom too far below white tin, the metal (against the real difference in Mehl et al., arXiv:2010.07168). So a metal's formation energy can be about 0.1 eV too high for each Sn atom, as our fit to measured intermetallics also finds, with a wide scatter. That changes its energy above the hull only where elemental Sn is a competing phase."], "caution": "Some of these results are doubtful; see the notes after them.", "values": {"sites": {"Ca": {"Vzz_1e21_V_per_m2": -0.65, "asymmetry": 0.0, "isotope": "43Ca", "quadrupole_coupling_size_MHz": 0.639, "highest_NQR_line_MHz": 0.137}, "Mg1": {"Vzz_1e21_V_per_m2": -0.31, "asymmetry": 0.0, "Vzz_axis": "along c (towards a neighbouring Mg)", "isotope": "25Mg", "quadrupole_coupling_size_MHz": 1.51, "highest_NQR_line_MHz": 0.454}, "Mg2": {"Vzz_1e21_V_per_m2": -0.43, "asymmetry": 0.0, "Vzz_axis": "along c (towards a neighbouring Mg)", "isotope": "25Mg", "quadrupole_coupling_size_MHz": 2.06, "highest_NQR_line_MHz": 0.618}, "Sn1": {"Vzz_1e21_V_per_m2": 2.16, "asymmetry": 0.0}, "Sn2": {"Vzz_1e21_V_per_m2": -2.2, "asymmetry": 0.0}, "Sn3": {"Vzz_1e21_V_per_m2": 5.26, "asymmetry": 0.0}}}, "structure": {"cell": {"a": 3.81, "c": 17.014}, "sites": [["Ca", "1a", 0, 0, 0], ["Mg", "2g", 0, 0, 0.2117], ["Mg", "2g", 0, 0, 0.4027], ["Sn", "1d", 0.5, 0.5, 0.5], ["Sn", "2h", 0.5, 0.5, 0.1197], ["Sn", "2h", 0.5, 0.5, 0.3068]], "relaxed_in": "r²SCAN", "starting_structure": "a calculated one from the Alexandria database"}, "ground_state": {"method": "r²SCAN", "program": "dft", "energy_above_hull_meV_per_atom": 156, "magnetic_order": "none"}, "notes_on_the_results": {"notes": ["At Ca, Sn1, Sn2 and Sn3, a coarser mesh of k-points may change the gradient by up to a quarter, or by 0.04 × 10²¹ V/m² where it is small."]}, "run_times": {"this_property": ["r²SCAN single point with electric field gradients, 2 runs (10 atoms): 9 s (864 k-points) and 13 s (1,734 k-points) on 16 vCPUs (AMD EPYC)."]}}